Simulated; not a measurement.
{"formula": "ZnS", "space_group": "R3m", "property": "piezoelectric response", "method": {"name": "r²SCAN, from the Berry phases and stresses of strained cells, the Born charges and the vibrations at Γ, at 0 K", "program": "dft", "known_error": "In our tests of r²SCAN on three crystals like wurtzite, d₃₃ was 2 to 20% from the measured one, and a soft crystal's coefficients, or those whose electrons' and atoms' parts largely cancel, can be much further off."}, "notes": ["The coefficients are the independent ones of one domain, in Voigt's notation, with x along a and y in the plane of a and b. e is for a held strain, and d for a free crystal.", "The remaining notes are on the crystal's structure and ground state.", "The gap in r²SCAN is typically 20 to 30% too narrow, by our tests."], "caution": "Some of these results are doubtful; see the notes after them.", "values": {"largest_longitudinal_e_C_per_m2": 0.17, "largest_longitudinal_d_pC_per_N": 1.8, "largest_shear_d_pC_per_N": 3.4, "size_of_hydrostatic_d_pC_per_N": 0.5, "largest_longitudinal_g_mV_m_per_N": 23.3, "largest_thickness_coupling_k2_percent": 0.2, "largest_shear_thickness_coupling_k2_percent": 0.6, "largest_clamped_film_e31f_C_per_m2": 0.18, "largest_harvesting_figure_GPa": 0.4, "e_C_per_m2": {"e15": -0.1, "e22": 0.02, "e31": -0.13, "e33": 0.17}, "d_pC_per_N": {"d15": -3.4, "d22": 0.2, "d31": -1.1, "d33": 1.8}, "elastic_constants_GPa": {"C11": 129, "C12": 59.1, "C13": 45.2, "C33": 151, "C44": 29.8, "C14": 2.5}}, "structure": {"cell": {"a": 3.807, "c": 46.802}, "sites": [["Zn", "3a", 0, 0, 0], ["Zn", "3a", 0, 0, 0.1334], ["Zn", "3a", 0, 0, 0.2667], ["Zn", "3a", 0, 0, 0.4001], ["Zn", "3a", 0, 0, 0.5335], ["S", "3a", 0, 0, 0.0499], ["S", "3a", 0, 0, 0.1833], ["S", "3a", 0, 0, 0.3166], ["S", "3a", 0, 0, 0.45], ["S", "3a", 0, 0, 0.5834]], "relaxed_in": "r²SCAN", "starting_structure": "a measured one from the Crystallography Open Database"}, "ground_state": {"method": "r²SCAN", "program": "dft", "energy_above_hull_meV_per_atom": 0, "magnetic_order": "none"}, "notes_on_the_results": {"notes": ["The longitudinal e is largest in size along c, at +0.17 C/m². Of that, −0.74 comes from the electrons with the atoms held, and +0.91 from the atoms' shifts, which follow the vibration at 272 cm⁻¹ (67% S and 33% Zn, by kinetic energy).", "A plate's most nearly longitudinal thickness vibration has a coupling k² of up to 0.2%, with the plate's normal along c. Along it, the static permittivity with the cell held is 8.7, and the stiffness against stretching is 151 GPa. A shear thickness vibration's k² is up to 0.6%, with the normal along (x, y, z) = (0.00, −0.54, 0.84).", "In a film that its substrate holds in the plane, the transverse coefficient e₃₁,f, which is the charge on its faces for a stretch in the plane, is up to 0.18 C/m² in size, with the film's normal along c. The harvesting figure e₃₁,f²/ε is up to 0.4 GPa, with the normal along c, where the film's relative permittivity is 8.7.", "In size, the largest longitudinal d is 1.8 pC/N, along c. The largest voltage coefficient g of a plate with electrodes on its faces, which is d over the free crystal's permittivity, both along its normal, is 23.3 mV m/N, along c. The largest shear coefficient of any cut is 3.4 pC/N in size, with the field along a, and the shear in a plane that contains the field. The hydrostatic coefficient, which is the polarisation that an equal pressure on all sides gives, is 0.5 pC/N in size. For a field along the polar axis, in whichever sense gives the larger result, the least of the three principal strain coefficients is −1.1 pC/N.", "The electrons' and the atoms' parts largely cancel, so e and the figures that follow from it are rough."]}, "run_times": {"this_property": ["r²SCAN DFPT Γ-point phonons, permittivity and Born charges with their ground state (10 atoms, 100 k-points, 240-point k-mesh for the field's response in a reduced basis): 8.2 min on 16 vCPUs (Intel Xeon).", "r²SCAN single point with Berry-phase polarisation (10 atoms, 7×7×7 k-mesh): 61 s on 4 vCPUs (AMD EPYC).", "r²SCAN single point with Berry-phase polarisation, 4 runs (10 atoms, 7×7×7 k-mesh): 14 to 19 s each on 16 vCPUs (AMD EPYC), summing to 65 s.", "Together these used 2.5 vCPU-hours."]}}